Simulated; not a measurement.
{"formula": "EuO", "space_group": "Fm-3m", "property": "relaxed structure and ground state", "method": {"name": "BLYP", "program": "dft", "in_general": "The crystal is relaxed with density functional theory in a plane-wave PAW code, using BLYP, a GGA functional, with spin. DFT starts from a learned potential's guess (PET-MAD or PET-OMat) where that lies near the starting structure, and from the starting structure too where the guess goes far. A few collinear magnetic orders are tried wherever a moment survives, and the relaxation keeps the starting symmetry unless such an order lowers it. All this is at 0 K, for perfectly ordered crystals, without zero-point energy, spin–orbit coupling, a Hubbard U or long-range dispersion forces.", "caveats": ["The ground state's runs didn't search the filling of the open d or f shell, so a state of lower energy, perhaps with a gap, may have been missed."]}, "notes": ["Eu's 4f electrons are in the valence. Functionals often place such levels poorly, and we haven't tested BLYP on them."], "values": {"volume_Å3_per_atom": 17.01, "density_g_per_cm3": 8.2, "formation_energy_eV_per_atom": -2.881, "band_gap_eV": 0.0, "magnetic_order": "ferromagnetic", "net_spin_moment_μB_per_formula_unit": 6.95, "largest_atomic_spin_moment_μB": 6.63}, "structure": {"cell": {"a": 5.143}, "sites": [["Eu", "4a", 0, 0, 0], ["O", "4b", 0.5, 0.5, 0.5]], "relaxed_in": "BLYP", "starting_structure": "a measured one from the Crystallography Open Database", "before_relaxation": {"space_group": "Fm-3m", "cell": {"a": 5.144}, "sites": [["Eu", "4a", 0, 0, 0], ["O", "4b", 0.5, 0.5, 0.5]]}}, "measured": ["Measured at an unlisted temperature: a = 5.144 Å (Wyckoff, Crystal Structures, volume 1, 1963; COD 9008633). The relaxed volume is 0.1% smaller."], "notes_on_the_results": {"notes": ["Relaxed EuO: space group Fm-3m, 2 atoms in the primitive cell, 17.01 Å³ per atom, 8.20 g/cm³", "Neighbours: Eu has 6 O at 2.57 Å [EuO₆ octahedron]. O has 6 Eu at 2.57 Å. The shortest Eu–Eu distance is 3.64 Å.", "Formation energy: −2.881 eV per atom, from bcc Eu (space group Im-3m, antiferromagnetic in BLYP) and O₂ molecules.", "Magnetism: ferromagnetic, with a net moment of 6.95 μB per formula unit (μ₀M = 2.382 T). The pairs that O bridges at over 140° are Eu–O–Eu at 5.14 Å (180°). The moments within atomic spheres, whose radii are about 0.4 of each atom's shortest bond and so grow with it, are Eu 6.63, O −0.05 μB.", "This is the lowest state found from six collinear starts. On the structure relaxed from parallel spins, rougher runs with fewer k-points give the states these energies in meV per Eu, by the share of Eu–Eu pairs that are opposed: parallel, 0; 1/4 at 3.64 Å and half at 5.14 Å, +6.6; 1/3 at 3.64 Å and 1/3 at 5.14 Å, +9.1; 2/3 at 3.64 Å and none at 5.14 Å, +20; half at 3.64 Å and all at 5.14 Å, +28. With each relaxed and with the full k-points, the best other state lies 6.2 meV per Eu higher. The list leaves out further states, from +28 up.", "Band gap (BLYP): none, so it is a metal. The density of states at the Fermi level, averaged over about 0.1 eV, is 0.63 per eV per atom. Its spin polarisation is 82%, in favour of the majority spin."]}, "run_times": {"this_calculation": ["BLYP single point, 7 runs (spin-polarised): from 3 s (2 atoms, 7×7×7 k-mesh) to 26 s (8 atoms, 128 k-points, light settings) on 4 vCPUs (Intel Xeon), summing to 78 s.", "BLYP single point (8 atoms, 2,000 k-points, spin-polarised): 24 s on 16 vCPUs (Intel Xeon).", "BLYP relaxation, 3 runs (2 atoms, spin-polarised): from 18 s (18×18×18 k-mesh, 4 steps) to 76 s (14×14×14 k-mesh, 8 steps) on 4 vCPUs (Intel Xeon), summing to 2.5 min.", "BLYP relaxation, 2 runs (spin-polarised): 2.2 min (4 atoms, 4,000 k-points, 6 steps) and 2.8 min (8 atoms, 2,000 k-points, 5 steps) on 16 vCPUs (Intel Xeon).", "BLYP single point with band energies (2 atoms, 20×20×20 k-mesh, bands at 199 k-points, spin-polarised): 10 s on 4 vCPUs (Intel Xeon).", "Together these used 1.7 vCPU-hours."]}}